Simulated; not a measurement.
{"formula": "Sc5Co2As", "space_group": "I4/mcm", "property": "electric field gradients and quadrupole couplings", "method": {"name": "r²SCAN", "program": "dft", "known_error": "In our tests on 74 crystals, none a known magnet or with a U, 83 quadrupole couplings lay typically 10% from the measured ones, but small ones can be far off, and in four salts with nearly degenerate d orbitals Fe's Mössbauer splittings were mostly 1.6 to 3 times too large."}, "notes": ["The gradients are for atoms at rest. Vzz is the tensor's principal value of largest size. A coupling is the size of eQVzz/h, for the isotope's tabulated quadrupole moment Q (Stone, IAEA, INDC(NDS)-0833, 2021). A site's number counts its element's sites in the structure's order.", "The gradients are those of the magnetic state, whose order, uneven filling of the orbitals or slight distortion can give a site a gradient or an asymmetry that the structure's symmetry forbids. Where it makes a site's atoms differ, the largest is given. An NQR line leaves out the hyperfine field of that order, which would split it.", "The remaining notes are on the crystal's structure and ground state.", "r²SCAN puts the magnetic metals Cr, Fe and Co too low in energy beside many of their compounds, so one that has been made can seem unstable, most of all where that element is among its competing phases.", "r²SCAN can give a metal moments that are too large, or that the real one lacks, and can choose the wrong order."], "caution": "Some of these results are doubtful; see the notes after them.", "values": {"sites": {"Sc1": {"Vzz_1e21_V_per_m2": 6.32, "asymmetry": 0.0, "isotope": "45Sc", "quadrupole_coupling_size_MHz": 33.6, "highest_NQR_line_MHz": 7.2}, "Sc2": {"Vzz_1e21_V_per_m2": 1.61, "asymmetry": 0.6, "isotope": "45Sc", "quadrupole_coupling_size_MHz": 8.59, "highest_NQR_line_MHz": 1.77}, "Co": {"Vzz_1e21_V_per_m2": 2.3, "asymmetry": 0.85, "isotope": "59Co", "quadrupole_coupling_size_MHz": 23.3, "highest_NQR_line_MHz": 4.61}, "As": {"Vzz_1e21_V_per_m2": 5.94, "asymmetry": 0.0, "Vzz_axis": "along c", "isotope": "75As", "quadrupole_coupling_size_MHz": 44.6, "highest_NQR_line_MHz": 22.3}}}, "structure": {"cell": {"a": 6.683, "c": 13.447}, "sites": [["Sc", "4c", 0, 0, 0], ["Sc", "16l", 0.1679, 0.6679, 0.1429], ["Co", "8h", 0.3808, 0.8808, 0], ["As", "4a", 0, 0, 0.25]], "relaxed_in": "r²SCAN", "starting_structure": "a calculated one from the Alexandria database"}, "ground_state": {"method": "r²SCAN", "program": "dft", "energy_above_hull_meV_per_atom": 64, "magnetic_order": "antiferromagnetic"}, "notes_on_the_results": {"notes": ["By Löwdin's projections, As's p orbital along the axis of Vzz holds 1.36 electrons, and the two across it 1.42 each on average. These counts move charge from anions to cations, so they compare only between sites with like neighbours, and to about 0.03 electron. In our tests an imbalance of under 0.2 electron followed the gradient poorly.", "At Sc1, Sc2 and Co, a coarser mesh of k-points may change the gradient by up to a quarter, or by 0.04 × 10²¹ V/m² where it is small.", "Where the asymmetry is near 1, Vzz's sign and axis say little."]}, "run_times": {"this_property": ["r²SCAN single point with electric field gradients, 2 runs (32 atoms, spin-polarised): 63 s (100 k-points) and 84 s (192 k-points) on 16 vCPUs (AMD EPYC).", "r²SCAN single point (32 atoms, 144 k-points, spin-polarised): 1.9 min on 16 vCPUs (AMD EPYC).", "Together these used 70 vCPU-minutes."]}}